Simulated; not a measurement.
{"formula": "Sr2AuRhO6", "space_group": "C2/m", "property": "magnetic ordering temperature, exchange couplings and magnons", "method": {"name": "r²SCAN fit to collinear orders' energies, with a classical Monte Carlo", "program": "Our DFT code and UppASD 6.0.2", "known_error": "On insulators in our tests, it came within a quarter of the measured ordering temperature for 8 of 17, and was mostly too high."}, "notes": ["These values belong to the calculated collinear order, which may well not be the real one, and another order would have others.", "The couplings are from the energies of collinear orders, with the relaxed crystal held. 18 runs were made, in cells of up to 40 atoms. The k-meshes have 40 to 80 points.", "The magnons are from linear spin-wave theory without anisotropy.", "The Curie–Weiss temperature is much rougher than an ordering temperature, and can have the wrong sign where couplings compete.", "A coupling's neighbours are the number of such pairs that an atom of its first site has, on average.", "With the same couplings, quantum spins S would have mean-field and Curie–Weiss temperatures (S + 1)/S times as large as these classical ones.", "The values leave out spin–orbit coupling.", "The remaining notes are on the crystal's structure and ground state.", "The magnetic orders were compared without spin–orbit coupling, which is strong on Rh, and can change which is lowest.", "r²SCAN can choose the wrong magnetic order, or give one to a crystal that really has none."], "caution": "Some of these results are doubtful; see the notes after them.", "structure": {"cell": {"a": 10.674, "b": 5.41, "c": 5.145, "beta": 111.67}, "sites": [["Sr", "4i", 0.2313, 0, 0.7111], ["Au", "2a", 0, 0, 0], ["Rh", "2d", 0, 0.5, 0.5], ["O", "4i", 0.3273, 0, 0.2266], ["O", "8j", 0.0773, 0.2467, 0.3068]], "relaxed_in": "r²SCAN", "starting_structure": "a calculated one from the Alexandria database"}, "values": {"neel_temperature_K": 11, "mean_field_temperature_K": 13, "curie_weiss_temperature_K": 7.0, "model_keeps_the_order": true, "magnon_bandwidth_meV": 5.2, "fastest_magnon_speed_km_per_s": 1.1, "slowest_magnon_speed_km_per_s": 0.58, "mean_spins_with_what_they_induce_μB": {"Rh": 2.0}, "chief_couplings": [{"pair": "Rh–Rh", "distance_Å": 5.14, "neighbours": 2, "spins": "parallel", "J_meV": 0.2}, {"pair": "Rh–Rh", "distance_Å": 5.41, "neighbours": 2, "spins": "parallel", "J_meV": 0.44}, {"pair": "Rh–Rh", "distance_Å": 5.98, "neighbours": 4, "spins": "opposed", "J_meV": 0.07}, {"pair": "Rh–Rh", "distance_Å": 6.48, "neighbours": 4, "spins": "opposed", "J_meV": -0.21}, {"pair": "Rh–Rh", "distance_Å": 7.47, "neighbours": 4, "spins": "parallel", "J_meV": 0.33}, {"pair": "Rh–Rh", "distance_Å": 9.09, "neighbours": 4, "spins": "opposed", "J_meV": -0.05}]}, "ground_state": {"method": "r²SCAN", "program": "our DFT code", "energy_above_hull_meV_per_atom": 60, "magnetic_order": "antiferromagnetic", "kind_of_order_is_decided_in_this_method": false}, "repeats": [{"of": "a fit to the energies of spin orders", "report": ["Exchange couplings from the energies of collinear orders, by VASP with r²SCAN, with the relaxed crystal held. 18 runs were made, in cells of up to 40 atoms. The k-meshes have 24 to 50 points.", "They are fitted to E = −Σ J e·e over pairs of unit vectors, so a positive J favours parallel spins. There are 6 couplings, out to 9.1 Å, which take in those of longer bonds. The fit misses the energies by 0.07 meV per spin, over a range of 2.8. So large a misfit could hide weak couplings that matter, so the results are rough. The spins are Rh 2.0 μB, by the orders' net moments.", "The chief couplings in meV, each with the first atom's number of such neighbours and how their spins lie: Rh–Rh +0.25 (2 at 5.14 Å, parallel), +0.48 (2 at 5.41 Å, parallel), +0.05 (4 at 5.98 Å, opposed), −0.18 (4 at 6.48 Å, opposed), +0.30 (4 at 7.47 Å, parallel), −0.09 (4 at 9.09 Å, opposed).", "All of one atom's couplings add up to: Rh +3.55 meV. In such a sum each counts as positive where it favours this order. In the model, parallel spins lie 0.87 meV per spin above this order, with the structure held. A ground state's lead needn't agree, since there parallel spins relax a structure of their own.", "In the model this order is stable against every small turn, so no spiral, canting or other order lies lower.", "In a classical Monte Carlo (UppASD) it orders at 11 K, against 14 K in mean field. The Curie–Weiss temperature is +7.0 K for these classical spins, and would be (S + 1)/S times that for quantum spins S with the same magnons.", "Magnons, by UppASD's linear spin-wave theory without anisotropy: their band is 5.2 meV wide, and long waves travel at 1.2 km/s in the fastest direction and 0.65 in the slowest."], "run_times": {"this_calculation": ["UppASD, classical Heisenberg Monte Carlo temperature scan with the model's ground state and spin waves (2 spins and 20 couplings per cell, supercells of some thousands of spins): 23 s on 16 vCPUs (AMD EPYC)."]}}], "notes_on_the_results": {"notes": ["They are fitted to E = −Σ J e·e over pairs of unit vectors, so a positive J favours parallel spins. There are 6 couplings, out to 9.1 Å, which take in those of longer bonds. The fit misses the energies by 0.04 meV per spin, where those energies span 2.8 meV per spin. So large a misfit could hide weak couplings that matter, so the results are rough.", "All of one atom's couplings add up to: Rh +3.42 meV. In such a sum each counts as positive where it favours this order. In the model, parallel spins lie 0.81 meV per spin above this order, with the structure held.", "In the model this order is stable against every small turn, so no spiral, canting or other order lies lower.", "The remaining notes are on the crystal's structure and ground state.", "The magnetic order is undecided, since the lowest states are too close to rank with confidence.", "The gap depends on the order: in r²SCAN and on the same k-points, another state, with a net moment of 2.0 μB per formula unit, has a gap that is 0.11 eV narrower.", "Without a U, the gap in r²SCAN of a compound with moments on an open d shell can be several times too narrow."]}, "run_times": {"this_property": ["Our DFT code, r²SCAN single point, 18 runs (spin-polarised): from 10 s (20 atoms, 72 k-points) to 38 s (40 atoms, 40 k-points) on 16 vCPUs (AMD EPYC), summing to 5.5 min.", "UppASD, classical Heisenberg Monte Carlo temperature scan with the model's ground state and spin waves (2 spins and 20 couplings per cell, supercells of some thousands of spins): 27 s on 16 vCPUs (AMD EPYC).", "Together these used 96 vCPU-minutes."]}}